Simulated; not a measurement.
{"what": "The passage of one K atom through monolayer 1H-TaS₂ with one Ta vacancy.", "series": ["Metals through monolayer 1H-TaS₂ with one Ta vacancy (the metal changes)", "K through openings in monolayer 1H-TaS₂ (the opening changes)", "K through sheets with one metal vacancy (the sheet changes)"], "method": "Plane-wave PAW DFT in our DFT code, with a smooth cutoff about 330 eV, Gaussian smearing of 0.1 eV, a dipole correction and a search for lower electronic states at each minimum and top. Structures, and every value that names no other method, are from rev-vdW-DF2 on a shifted 2×2 k-mesh, at its own lattice constant. The values of r²SCAN+rVV10, RPBE are single points at those structures, and not their own minima or saddles. RPBE has no dispersion. In our tests r²SCAN+rVV10 made cells of this sheet magnetic with no guest, which is probably false and makes that method's values noisy. Each value under energies includes the change that rev-vdW-DF2 gave on a shifted 4×4 k-mesh. The periodic cell is neutral, with one guest, and the sheet free-standing, with no substrate, metal film or field. Energies are static, with no zero-point or thermal terms, and with collinear spin and no spin–orbit coupling.", "search": "The learned potential PET-MAD-S 1.6 proposed the structures: it dropped the atom on up to ten spots of each face (or of one, where they're alike) and put it at 16 random places in the sheet, all within 2.5 Å of the defect's middle, and relaxed 10 ways through, of which 1 had its minima relaxed in DFT. The minima and tops given here were then relaxed in rev-vdW-DF2, with every atom free and the cell fixed, the tops by a climbing elastic band. The atom was also dropped into the widest channel in rev-vdW-DF2 itself. The path is the lowest over all those hops, which may be joined through copies by symmetry. Hops that looked far lower than the highest weren't climbed. No path was tried on which the atom stays behind in place of one of the sheet's, so a lower route may exist.", "lab_check": "The barriers are unchecked, as we found no measured one for a metal's passage through a known opening. Against related measurements, mostly on supported sheets or bulk crystals, r²SCAN+rVV10 missed two of our marks. Taking a top under the free atom's energy plus 0.3 eV as passable, it gave 4 of 5 reported outcomes (3 of them inferred with DFT's help), but not the only one that was blocked, Au at bilayer silica. For K on graphene it gave a binding 46% (0.46 eV) stronger, and a height just over 7% lower, than those on graphite, against marks of 25% and 7%. It met our marks on 6 bond lengths in graphene's holes (1.2% off on average; 4 are EXAFS fits of N-doped carbon powders) and on adatoms' sites and magnetism (5 of 6 right, but not Co's site).", "known_errors": "The search can miss a lower path or minimum. A second one, with other random starts and twice the effort, moved 5 of 58 random cases' barriers by over 0.1 eV: one down by 0.4 eV (53%), and four up by 8 to 14%. Another learned potential led DFT to a barrier over 0.1 eV lower in 2 of 27 (by 4 to 5%), and to such a deeper minimum in 1 of 28 (by 7% of its binding). Cells about twice as large moved 10 barriers by 0.05 eV on average (1.5% of their mean, but 45% of the smallest), and their binding energies by up to 7%, though the cases that depend most on the k-mesh weren't among them. In 4 cases VASP, on the same structures, differed by up to 0.02 eV in the barrier (at most 8%) and up to 0.13 eV in the binding energy (29% of that one).", "definitions": "A minimum counts if the guest has pulled none of the sheet's atoms from its place and lies within 3.3 Å of the defect's axis, or else only where no other was found. A landing is the lowest such one that an atom dropped from that side relaxed into, which can lie within the sheet, or at which the proposed paths stopped at over 2.1 Å from the middle on that side, if the way from there has the same top. A barrier is the path's top over that landing, so it leaves out the energy to get away again afterwards. The binding energy is the free atom's and the empty sheet's, less that of the deepest minimum that counts, which needn't lie on the path. A height is over the sheet's middle plane, as that lies about the atom. The solid metal is bcc K.", "empty_sheet": {"cell": "S32Ta15", "unstrained_lattice_constant_A": 3.325, "faces_are_alike": true, "widest_straight_channel_radius_to_the_nuclei_A": 1.86, "cell_moment_muB": {"rev-vdW-DF2": 0.0, "r²SCAN+rVV10": 0.96, "RPBE": 0.0}, "work_function_of_the_upper_face_eV": 5.86, "about": "This is the lowest form that was found from starts near the plain cut. One whose atoms have hopped to other sites could be lower.", "largest_move_as_the_opening_relaxed_A": 0.86}, "free_atom_moment_muB": {"rev-vdW-DF2": 1.0, "r²SCAN+rVV10": 1.0, "RPBE": 1.0}, "energies": {"barrier_from_above_eV": {"rev-vdW-DF2": 2.05, "r²SCAN+rVV10": 2.11, "RPBE": 2.48}, "binding_energy_eV": {"rev-vdW-DF2": 3.42, "r²SCAN+rVV10": 3.77, "RPBE": 3.18}, "top_over_the_free_atom_eV": {"rev-vdW-DF2": -1.19, "r²SCAN+rVV10": -1.4, "RPBE": -0.58}, "top_over_the_deepest_minimum_eV": {"rev-vdW-DF2": 2.23, "r²SCAN+rVV10": 2.37, "RPBE": 2.6}, "deepest_minimum_over_the_solid_metal_eV": {"rev-vdW-DF2": -2.59}, "top_over_the_solid_metal_eV": {"rev-vdW-DF2": -0.36}, "deepest_minimum_over_an_adatom_on_the_perfect_sheet_eV": {"rev-vdW-DF2": -0.01, "r²SCAN+rVV10": -0.26, "RPBE": -0.18}, "top_over_an_adatom_on_the_perfect_sheet_eV": {"rev-vdW-DF2": 2.22, "r²SCAN+rVV10": 2.11, "RPBE": 2.42}}, "agreement": {"barrier_from_above": "The 3 functionals span 0.43 eV (21% of rev-vdW-DF2's value), and agree on the sign.", "binding_energy": "The 3 functionals span 0.59 eV (17% of rev-vdW-DF2's value), and agree on the sign.", "top_over_the_free_atom": "The 3 functionals span 0.82 eV (69% of rev-vdW-DF2's value), and agree on the sign."}, "rates": {"about": "log₁₀ of the passages a second of an atom at the upper landing, by Arrhenius's law with an assumed, and not calculated, attempt frequency of 10¹³ per second. It leaves out getting away on the far side, and the atom's leaving by easier ways.", "at_100_C": {"rev-vdW-DF2": -14.7, "r²SCAN+rVV10": -15.5, "RPBE": -20.5, "spread_in_decades": 5.8}, "at_400_C": {"rev-vdW-DF2": -2.3, "r²SCAN+rVV10": -2.8, "RPBE": -5.6, "spread_in_decades": 3.2}}, "landing_from_above": {"height_A": 3.86, "nearest_neighbours_A": {"S": [3.04, 3.04, 3.04]}, "guest_hirshfeld_moment_muB": 0.0, "guest_bader_charge_e": 0.87, "sheet_bonds_opened": ["S–S from 2.12 to 3.29 Å", "S–S from 2.13 to 3.32 Å"], "largest_move_of_a_sheet_atom_A": 1.2, "cell_moment_muB": {"rev-vdW-DF2": 0.0, "r²SCAN+rVV10": 1.6, "RPBE": 0.0}, "work_function_of_the_upper_face_eV": 6.11}, "deepest_minimum": {"height_A": -3.92, "nearest_neighbours_A": {"S": [3.03, 3.04, 3.04]}, "guest_hirshfeld_moment_muB": 0.0, "guest_bader_charge_e": 0.87, "sheet_bonds_opened": ["S–S from 2.13 to 3.35 Å"], "largest_move_of_a_sheet_atom_A": 0.99, "cell_moment_muB": {"rev-vdW-DF2": 0.0, "r²SCAN+rVV10": 0.49, "RPBE": 0.0}, "work_function_of_the_upper_face_eV": 5.98}, "top_of_the_path": {"height_A": 0.0, "nearest_neighbours_A": {"S": [2.84, 2.84, 2.84, 2.84, 2.84, 2.84], "Ta": [3.33, 3.33, 3.34, 3.34, 3.36, 3.36]}, "guest_hirshfeld_moment_muB": 0.0, "guest_bader_charge_e": 0.67, "sheet_bonds_opened": ["S–S from 2.12 to 3.43 Å", "S–S from 2.13 to 3.46 Å"], "largest_move_of_a_sheet_atom_A": 1.14, "cell_moment_muB": {"rev-vdW-DF2": 0.0, "r²SCAN+rVV10": 2.27, "RPBE": 0.0}, "work_function_of_the_upper_face_eV": 6.13, "energy_of_bending_the_sheet_alone_eV": 1.05}, "path": {"about": "From above to below, in rev-vdW-DF2, without the finer mesh. Energies count from the landing from above, and the images' include the smearing's entropy.", "steps": [{"minimum_eV": 0.0, "height_A": 3.86, "nearest_neighbours_A": {"S": [3.04, 3.04, 3.04]}}, {"hop": "a copy of another by symmetry", "top_eV": 2.04, "images_height_A": [3.86, 3.22, 2.0, 0.82, 0.0, -0.73, -1.7, -2.92, -3.85], "images_eV": [0.0, 0.44, 1.78, 1.92, 2.05, 1.93, 1.91, 0.81, 0.01], "images_cell_moment_muB": [0, 0, 0, 0, 0, 0, 0, 0, 0]}, {"minimum_eV": 0.01, "height_A": -3.85, "nearest_neighbours_A": {"S": [3.03, 3.03, 3.03]}}, {"hop": "not climbed, as it looked far lower than the highest"}, {"minimum_eV": 0.17, "height_A": -3.72, "nearest_neighbours_A": {"S": [3.04, 3.16, 3.19]}}, {"hop": "climbed", "top_eV": 0.38, "images_height_A": [-3.72, -4.07, -3.99, -3.85, -3.92, -3.96, -3.86], "images_eV": [0.18, 0.14, -0.03, 0.39, -0.14, 0.08, 0.0], "images_cell_moment_muB": [0, 0, 0, 0, 0, 0, 0], "its_dips_relaxed": [{"minimum_eV": -0.15, "height_A": -3.92, "nearest_neighbours_A": {"S": [3.03, 3.04, 3.04]}}, {"minimum_eV": -0.07, "height_A": -3.98, "nearest_neighbours_A": {"S": [3.01, 3.04, 3.11]}}]}, {"minimum_eV": 0.0, "height_A": -3.86, "nearest_neighbours_A": {"S": [3.04, 3.04, 3.04]}}], "crosses_this_far_from_the_axis_A": 0.0}, "structures": {"about": "Cartesian positions in Å, from rev-vdW-DF2, of the guest and of 24 of the sheet's atoms about its way.", "cell": [[13.302, 0.0, 0.0], [-6.651, 11.52, 0.0], [0.0, 0.0, 17.0]], "empty": ["S 1.64 -0.95 1.35", "S 1.39 -0.86 -0.76", "Ta -1.85 3.03 -0.14", "S -0.05 1.65 0.78", "S 0.00 1.89 -1.33", "S -1.63 4.79 1.53", "Ta 1.71 -3.12 0.14", "S 3.33 -3.81 -1.53", "Ta 3.54 0.04 0.10", "S 4.96 -0.98 -1.55", "Ta 1.81 3.04 -0.10", "S 3.31 1.97 1.58", "S 3.36 1.88 -1.58", "S 1.63 4.79 1.55", "S -4.95 -0.94 1.52", "S -3.30 -3.82 -1.52", "Ta -3.27 -0.07 -0.10", "S -1.78 -1.04 1.64", "S -1.80 -1.02 -1.65", "S -3.28 1.90 1.48", "S -3.36 1.91 -1.67", "Ta -1.69 -2.81 0.10", "S -0.03 -3.86 1.66", "S 0.01 -3.79 -1.48"], "landing_from_above": ["K 0.07 -0.05 3.88", "S 1.64 -0.95 1.44", "S 1.86 -1.07 -1.84", "Ta -1.54 2.86 0.13", "S 0.00 2.18 1.81", "S 0.02 1.91 -1.49", "S -1.71 4.87 1.59", "Ta 1.69 -2.75 -0.15", "S 3.36 -3.91 -1.63", "Ta 3.26 -0.08 -0.12", "S 5.06 -0.95 -1.63", "Ta 1.56 2.87 -0.01", "S 3.29 1.87 1.48", "S 3.30 1.94 -1.57", "S 1.68 4.82 1.58", "S -5.08 -0.96 1.60", "S -3.32 -3.87 -1.55", "Ta -3.26 -0.09 0.13", "S -1.89 -1.10 1.81", "S -1.63 -0.97 -1.49", "S -3.32 1.92 1.64", "S -3.25 1.88 -1.41", "Ta -1.71 -2.78 -0.02", "S 0.03 -3.80 1.46", "S -0.03 -3.85 -1.58"], "deepest_minimum": ["K -1.73 1.01 -3.91", "S 1.44 -0.83 0.99", "S 1.50 -0.87 -1.13", "Ta -1.49 2.87 0.05", "S 0.02 2.06 1.67", "S 0.03 2.09 -1.68", "S -1.70 4.84 1.55", "Ta 1.67 -3.08 -0.03", "S 3.36 -3.85 -1.61", "Ta 3.50 0.09 -0.02", "S 5.01 -0.99 -1.61", "Ta 1.58 2.91 0.00", "S 3.30 1.92 1.56", "S 3.31 1.94 -1.58", "S 1.70 4.81 1.58", "S -5.04 -0.95 1.54", "S -3.32 -3.89 -1.57", "Ta -3.23 -0.14 0.05", "S -1.76 -1.04 1.65", "S -1.81 -1.08 -1.70", "S -3.28 1.89 1.54", "S -3.28 1.89 -1.46", "Ta -1.73 -2.82 -0.02", "S -0.01 -3.81 1.55", "S -0.02 -3.84 -1.59"], "top_of_the_path": ["K 0.00 0.02 0.00", "S 1.95 -1.13 1.71", "S 1.95 -1.13 -1.72", "Ta -1.55 2.96 0.00", "S 0.00 2.27 1.73", "S 0.00 2.27 -1.73", "S -1.69 4.86 1.57", "Ta 1.78 -2.81 0.00", "S 3.36 -3.90 -1.56", "Ta 3.36 -0.11 0.00", "S 5.06 -0.96 -1.58", "Ta 1.55 2.96 0.00", "S 3.26 1.89 1.52", "S 3.27 1.89 -1.53", "S 1.69 4.86 1.57", "S -5.06 -0.95 1.57", "S -3.36 -3.90 -1.56", "Ta -3.36 -0.11 0.00", "S -1.95 -1.13 1.72", "S -1.95 -1.13 -1.71", "S -3.27 1.89 1.53", "S -3.26 1.89 -1.52", "Ta -1.78 -2.81 0.00", "S 0.00 -3.80 1.51", "S 0.00 -3.80 -1.51"]}, "run_times": ["relaxation with rev-vdW-DF2 in our DFT code (3 atoms): 9 s on 8 vCPUs (AMD EPYC).", "starting structures, relaxed by the learned potential PET-MAD-S 1.6 (47 atoms): 48 s on 4 vCPUs (AMD EPYC).", "rev-vdW-DF2 relaxations in our DFT code, with searches for lower electronic states, 30 runs (47 to 48 atoms): 83 to 239 s each on 16 vCPUs (AMD EPYC, Intel Xeon).", "a search for resting places and paths, by the learned potential PET-MAD-S 1.6 (48 atoms): 745 s on 8 vCPUs (AMD EPYC).", "rev-vdW-DF2 climbing elastic band in our DFT code, with a search for lower electronic states at its top, 2 runs (48 atoms): 280 to 1,562 s each on 16 vCPUs (AMD EPYC, Intel Xeon).", "single points in our DFT code, with searches for lower electronic states, by rev-vdW-DF2, r²SCAN+rVV10, RPBE, 5 runs (1 to 48 atoms): 31 to 884 s each on 16 vCPUs (AMD EPYC).", "single points in our DFT code, with searches for lower electronic states, by rev-vdW-DF2 (47 atoms): 274 s on 16 vCPUs (Intel Xeon).", "rev-vdW-DF2 relaxation of the solid metal in our DFT code (1 atoms): 12 s on 8 vCPUs (AMD EPYC)."]}